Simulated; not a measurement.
{"formula": "KAg3Te2", "space_group": "C2/m", "property": "Bader charges", "method": {"name": "r²SCAN+rVV10, with Bader's analysis of the density", "program": "our DFT code", "known_error": "In our tests on over 100 crystals, our DFT code's and VASP's mean charges of an element differed by 0.01 e in the median, and by about 0.3 e at most, in perchlorates, where our DFT code's match a calculation with all the electrons."}, "notes": ["A Bader charge is not an oxidation state: in a salt it's usually smaller, and in an alloy it also counts how the atoms share the space.", "Our own script averages the atoms' charges, and gives any maximum of the density on a bond between two like atoms of a non-metal or metalloid to those atoms.", "The values leave out spin–orbit coupling.", "The remaining notes are on the crystal's structure and ground state.", "r²SCAN+rVV10 puts Cu's and Ag's filled d levels too high, so such a compound's gap is typically 0.6 to 1.1 eV too narrow, and can close."], "caution": "The crystal's structure or ground state is in some doubt; see the notes after the results.", "values": {"mean_charges_e": {"K": 0.81, "Ag": 0.12, "Te": -0.59}, "mean_basin_volumes_Å3": {"K": 22.7, "Ag": 20.3, "Te": 39.4}}, "structure": {"cell": {"a": 17.296, "b": 4.528, "c": 9.074, "beta": 113.85}, "sites": [["K", "4i", 0.1337, 0, 0.0481], ["Ag", "4i", 0.0618, 0, 0.414], ["Ag", "4i", 0.3078, 0, 0.5405], ["Ag", "4i", 0.4129, 0, 0.3707], ["Te", "4i", 0.206, 0, 0.7134], ["Te", "4i", 0.4806, 0, 0.7848]], "relaxed_in": "r²SCAN+rVV10", "starting_structure": "a calculated one from the Materials Project"}, "ground_state": {"method": "r²SCAN+rVV10", "program": "our DFT code", "energy_above_hull_meV_per_atom": 0, "magnetic_order": "none"}, "notes_on_the_results": {"notes": ["The remaining notes are on the crystal's structure and ground state.", "Learned potentials relaxed some other structures of this formula and put them higher, and DFT didn't calculate them, so one may still be lower."]}, "run_times": {"this_property": ["Our DFT code, r²SCAN+rVV10 single point with Bader charges (12 atoms, 135 k-points): 17 s on 16 vCPUs (AMD EPYC)."]}}